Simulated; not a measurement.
{"title": "H* + H* → H₂(g), at facing atoms of two dimer rows (Si–H and Si–H) on H-covered Si(001)-2×1", "sort": "recombinative desorption", "process": "epitaxy on Si from the vapour, or its doping, pretreatment or contamination", "equation": "H* + H* → H₂(g)", "surface": "H-covered Si(001)-2×1: rows of dimers, eight to a cell. Each dangling bond bears H. The site is facing atoms of two dimer rows (Si and Si), which each bear H. In the equation, * marks a group on the surface.", "series": [{"series": "recombinative desorption, as the site changes (reaction: H* + H* → H₂(g); crystal: Si; face: (001)-2×1; cover of the other sites: H)", "what_changes": "the site", "here": "at facing atoms of two dimer rows (Si–H and Si–H)"}, {"series": "recombinative desorption, as the cover of the other sites changes (reaction: H* + H* → H₂(g); crystal: Si; face: (001)-2×1; at facing atoms of two dimer rows (Si–H and Si–H))", "what_changes": "the cover of the other sites", "here": "H"}, {"series": "recombinative desorption, as the reaction changes (crystal: Si; face: (001)-2×1; cover of the other sites: H; site: facing atoms of two dimer rows)", "what_changes": "the reaction", "here": "H* + H* → H₂(g), at facing atoms of two dimer rows (Si–H and Si–H)"}, {"series": "recombinative desorption, as the crystal changes (reaction: H* + H* → H₂(g); face: (001)-2×1; cover of the other sites: H; site: facing atoms of two dimer rows)", "what_changes": "the crystal", "here": "Si, at facing atoms of two dimer rows (Si–H and Si–H)"}, {"series": "recombinative desorption, as the site's atoms change (reaction: H* + H* → H₂(g); crystal: Si; face: (001)-2×1; cover of the other sites: H; site: facing atoms of two dimer rows)", "what_changes": "the site's atoms", "here": "at facing atoms of two dimer rows (Si–H and Si–H)"}], "method": {"slab": "The slab has 7 atomic layers, and was built at the bulk's r²SCAN+rVV10 lattice constants. Its lowest two layers are held, as is the underside's ending of H. The top's reconstruction and cover were chosen, and weren't tested against others. For this record DFT relaxed all but the 64 held atoms of the slab's 160 (Si₁₁₂H₄₈), in a periodic cell of 15.37 by 15.37 Å at 90° (2.36 nm²) that is 22.5 Å high.", "dft": "Plane-wave PAW DFT in our DFT code, with a cutoff of 510 eV (around which the plane waves fade out), the single k-point (0.25, 0.25), Gaussian smearing of 0.02 eV and a dipole correction. Each gas is one molecule in a box, at the same cutoff. Structures were converged on r²SCAN+rVV10's own forces, to 0.03 eV/Å unless a doubt says otherwise, by our optimiser, in which a learned potential only chooses the next point. Each energy is then a single point with a search for lower electronic states, magnetic ones included. The values in HSE06-D3(BJ), rev-vdW-DF2 and RPBE are such single points on r²SCAN+rVV10's structures, and not those methods' own minima or saddles. RPBE has no dispersion term, so can put a state that dispersion binds, as it does a large adsorbed molecule, far too high.", "search": "Paths were searched with the potential PET-MAD (PET-MAD-S 1.6, learned from r²SCAN without spin), with D3(BJ) added. From 1 choice of reacting atoms it relaxed 95 poses with the bonds half made, tried to climb from 1 of them to saddles, and drove the bonds from 10 other starts, and found 11 paths, repeats included. One of the lowest paths was then tried in DFT. Each saddle has a negative curvature in DFT, and was followed down on both sides. A lower path, or another reaction altogether, may exist.", "zero_point_terms": "They are harmonic, from the vibrations of 12 atoms at and around the reacting bonds, with all the others held. Each is for r²SCAN+rVV10's own states, and needn't suit a method whose value is between others.", "warnings": "The optimiser's points go through the program's interface for dynamics, which can warn of a trajectory's energy whenever the search jumps to an unrelated structure. A real change of electronic state at a given structure shows against its single point, and is then listed as a doubt."}, "known_errors": ["This sort of step missed our check against measurements. Against 6 measured barriers to the desorption of H₂ from Si, Ge and diamond, and of HCl and HBr from Ge, with zero-point terms added and the lowest of our mechanisms for each, r²SCAN+rVV10 was off by 0.33 eV on average (15% of their mean size), and too high in 4. On the same structures the error was 0.34 eV (15%) in HSE06-D3(BJ), 0.43 eV (19%) in rev-vdW-DF2, 0.49 eV (21%) in RPBE. Of 8 differences over 0.3 eV between those cases, r²SCAN+rVV10 had the right sign in 8, and was off by 0.63 eV (39%) on average. Most of the references rest on desorption peaks with an assumed prefactor, and are uncertain by about 15%. The largest misses, on diamond, are each for one mechanism. ", "In 94 random steps of this kind, a second search with two to four times the tries found a path more than 0.1 eV lower, or one with no barrier, in 6, where barriers averaged 1.0 eV. Six slower ones hadn't ended, and neither search can find a mechanism that wasn't among its routes.", "On our structures, mostly of non-metals, VASP's single points repeated 133 of r²SCAN+rVV10's barriers to 0.008 eV on average (1% of their mean size), and 159 reaction energies to 0.012 eV (1%). A finer k-mesh moved such values by under 0.01 eV on average (under 1%), and by 0.17 eV at most.", "Energies are electronic ones, extrapolated to no smearing, with no zero-point, thermal or entropy terms and no spin–orbit coupling. They hold for this slab and coverage, and the slab's size wasn't varied for this case."], "reacting_bonds": {"site_and_mechanism": "the two groups join and leave", "bonds_to_form": ["H159–H160"], "bonds_to_break": ["Si11–H159", "Si10–H160"]}, "outcome": "One saddle was found on the path.", "values": [{"quantity": "barrier", "definition": "The energy of the saddle less that of the surface before the step.", "eV": {"r²SCAN+rVV10": 2.63, "HSE06-D3(BJ)": 2.63, "rev-vdW-DF2": 2.35, "RPBE": 2.43}, "agreement": "The slab's 3 methods with dispersion span 0.28 eV, or 11% of r²SCAN+rVV10's value.", "zero_point_term_to_add_eV": {"r²SCAN+rVV10": -0.17}}, {"quantity": "reverse barrier", "definition": "The energy of the saddle less that of the path's end.", "eV": {"r²SCAN+rVV10": 0.32, "HSE06-D3(BJ)": 0.34, "rev-vdW-DF2": 0.11, "RPBE": 0.25}, "agreement": "The slab's 3 methods with dispersion span 0.23 eV, or 72% of r²SCAN+rVV10's value.", "zero_point_term_to_add_eV": {"r²SCAN+rVV10": -0.05}}, {"quantity": "reaction energy", "definition": "The energy of the products apart less that of the surface before the step. It's negative where the step releases energy. The surface after is the lowest of 3 relaxed forms.", "eV": {"r²SCAN+rVV10": 2.34, "HSE06-D3(BJ)": 2.36, "rev-vdW-DF2": 2.3, "RPBE": 2.14}, "agreement": "The slab's 3 methods with dispersion agree on the sign, and span 0.06 eV, or 3% of r²SCAN+rVV10's value. RPBE, without dispersion, has the same sign as r²SCAN+rVV10.", "zero_point_term_to_add_eV": {"r²SCAN+rVV10": -0.15}}, {"quantity": "reaction energy before anything leaves", "definition": "The energy of the path's end less that of the surface before the step.", "eV": {"r²SCAN+rVV10": 2.31, "HSE06-D3(BJ)": 2.29, "rev-vdW-DF2": 2.24, "RPBE": 2.18}, "agreement": "The slab's 3 methods with dispersion agree on the sign, and span 0.07 eV, or 3% of r²SCAN+rVV10's value. RPBE, without dispersion, has the same sign as r²SCAN+rVV10.", "zero_point_term_to_add_eV": {"r²SCAN+rVV10": -0.12}}, {"quantity": "desorption energy of what leaves", "definition": "The energy of the products apart less that of the path's end. It includes the surface's relaxation afterwards, and no barrier to it was searched for.", "eV": {"r²SCAN+rVV10": 0.03, "HSE06-D3(BJ)": 0.07, "rev-vdW-DF2": 0.06, "RPBE": -0.04}, "agreement": "The slab's 3 methods with dispersion agree on the sign, and span 0.04 eV.", "zero_point_term_to_add_eV": {"r²SCAN+rVV10": -0.03}}], "rate_constants": {"about": "log₁₀ of rates in s⁻¹ over one saddle at one site, by harmonic transition-state theory. Each takes its method's energies, and r²SCAN+rVV10's quantum vibrations of the atoms that the zero-point terms cover, with those under 50 cm⁻¹ raised to that. The spread is that of the methods with dispersion. It isn't the whole error, since tunnelling, other paths, anharmonic motion and the other atoms' entropy are left out. None is given where a barrier is too low for the theory, or from a molecule that the method binds by under 3kT. They haven't been checked against measurements, and aren't rates of growth or etching.", "tables": [{"of": "From the surface before the step over the saddle.", "rates": [{"celsius": 400, "log10_per_second": {"r²SCAN+rVV10": -5.3, "HSE06-D3(BJ)": -5.3, "rev-vdW-DF2": -3.2, "RPBE": -3.8}, "spread_in_decades": 2.1}, {"celsius": 600, "log10_per_second": {"r²SCAN+rVV10": -1.0, "HSE06-D3(BJ)": -0.9, "rev-vdW-DF2": 0.7, "RPBE": 0.2}, "spread_in_decades": 1.7}, {"celsius": 800, "log10_per_second": {"r²SCAN+rVV10": 1.8, "HSE06-D3(BJ)": 1.8, "rev-vdW-DF2": 3.1, "RPBE": 2.7}, "spread_in_decades": 1.3}, {"celsius": 1000, "log10_per_second": {"r²SCAN+rVV10": 3.6, "HSE06-D3(BJ)": 3.7, "rev-vdW-DF2": 4.8, "RPBE": 4.4}, "spread_in_decades": 1.2}]}]}, "states": {"about": "All of these are r²SCAN+rVV10's, unless a key names another method. An atom's number is its place in the cell, and a bonded neighbour is any atom within about 1.3 times the sum of the covalent radii, which at a saddle can be a mere contact. Energies count from the surface before the step, with any arriving gas far away. An imaginary wavenumber is from DFT's curvature along a direction that the optimiser's model gave, so its size is a lower limit. Stiff vibrations are the harmonic ones above 1300 cm⁻¹, of the atoms around the reacting bonds alone. Bader's charges are left out where their basins were doubtful, and on a slab with covalent bonds between like atoms, where their signs can mislead. Löwdin's are on another scale, and are too positive by the electrons that their orbitals miss, as their mean shows. Atoms' moments are Hirshfeld's. A slab's gap and edges are those of the whole thin slab at its k-points, surface states and underside included, so they aren't the material's own. Those points omit Γ, so they can overstate even the slab's gap, and serve only to compare states. Where a molecule has no bound empty level, its LUMO is a state of its box. The dipole is the whole cell's, and is positive where its positive end is on top.", "in_order": [{"state": "the surface before the step", "is": "a minimum", "energy_eV": 0.0, "lengths_Å": {"H159–H160": 4.21, "Si11–H159": 1.49, "Si10–H160": 1.49}, "stiff_vibrations_per_cm": [2153, 2155, 2159, 2162], "bonded_neighbours_Å": {"Si10": "H160 1.49, Si22 2.36, Si26 2.36, Si9 2.41", "Si11": "H159 1.49, Si27 2.36, Si23 2.36, Si12 2.41", "H159": "Si11 1.49", "H160": "Si10 1.49"}, "loewdin_charges_e": {"Si10": 0.15, "Si11": 0.15, "H159": -0.04, "H160": -0.04, "mean of all atoms": 0.04}, "gap_eV": {"r²SCAN+rVV10": 1.98, "HSE06-D3(BJ)": 2.43}, "band_edges_from_the_vacuum_eV": {"r²SCAN+rVV10": {"highest_filled": -5.37, "lowest_empty": -3.4}, "HSE06-D3(BJ)": {"highest_filled": -5.62, "lowest_empty": -3.19}}, "dipole_e_Å": 0.21}, {"state": "the path's start", "is": "a minimum", "energy_eV": 0.0, "lengths_Å": {"H159–H160": 4.18, "Si11–H159": 1.49, "Si10–H160": 1.49}}, {"state": "the saddle", "is": "a saddle", "energy_eV": 2.63, "lengths_Å": {"H159–H160": 0.92, "Si11–H159": 2.07, "Si10–H160": 2.07}, "angles_deg": {"Si11–H159–H160": 156, "Si10–H160–H159": 156}, "imaginary_wavenumber_per_cm": 661, "stiff_vibrations_per_cm": [2156, 2157], "bonded_neighbours_Å": {"Si10": "Si26 2.33, Si22 2.33, Si9 2.50", "Si11": "Si23 2.33, Si27 2.33, Si12 2.50", "H159": "H160 0.92", "H160": "H159 0.92"}, "loewdin_charges_e": {"Si10": 0.05, "Si11": 0.05, "H159": 0.0, "H160": 0.0, "mean of all atoms": 0.04}, "moments_muB": {"cell": 0.0, "Si11": -0.11, "Si10": 0.11}, "gap_eV": {"r²SCAN+rVV10": 1.02, "HSE06-D3(BJ)": 1.4}, "dipole_e_Å": 0.2}, {"state": "the path's end", "is": "a minimum", "energy_eV": 2.31, "lengths_Å": {"H159–H160": 0.75, "Si11–H159": 3.12, "Si10–H160": 3.11}, "stiff_vibrations_per_cm": [2158, 2160, 4330], "bonded_neighbours_Å": {"Si10": "Si26 2.34, Si22 2.34, Si9 2.39", "Si11": "Si27 2.34, Si23 2.34, Si12 2.39", "H159": "H160 0.75", "H160": "H159 0.75"}, "loewdin_charges_e": {"Si10": 0.03, "Si11": 0.03, "H159": 0.03, "H160": 0.03, "mean of all atoms": 0.04}, "moments_muB": {"cell": 0.0, "Si11": -0.57, "Si10": 0.57}, "gap_eV": {"r²SCAN+rVV10": 1.24, "HSE06-D3(BJ)": 1.55}, "dipole_e_Å": 0.19}, {"state": "the surface after the step", "is": "a minimum", "stiff_vibrations_per_cm": [2158, 2160], "bonded_neighbours_Å": {"Si10": "Si22 2.34, Si26 2.34, Si9 2.40", "Si11": "Si23 2.34, Si27 2.34, Si12 2.40"}, "loewdin_charges_e": {"Si10": 0.03, "Si11": 0.03, "mean of all atoms": 0.04}, "moments_muB": {"cell": 0.0, "Si11": -0.6, "Si10": 0.6}, "gap_eV": {"r²SCAN+rVV10": 1.24, "HSE06-D3(BJ)": 1.56}, "band_edges_from_the_vacuum_eV": {"r²SCAN+rVV10": {"highest_filled": -5.13, "lowest_empty": -3.89}, "HSE06-D3(BJ)": {"highest_filled": -5.31, "lowest_empty": -3.75}}, "dipole_e_Å": 0.19}, {"state": "the leaving gas", "is": "a molecule of H₂", "lengths_Å": {"H159–H160": 0.74}, "stiff_vibrations_per_cm": [4434], "bonded_neighbours_Å": {"H159": "H160 0.74", "H160": "H159 0.74"}, "loewdin_charges_e": {"H159": 0.04, "H160": 0.04, "mean of all atoms": 0.04}, "homo_lumo_gap_eV": {"r²SCAN+rVV10": 10.91, "HSE06-D3(BJ)": 11.49}}]}, "structures": {"about": "Positions in Å of the reacting groups and the atoms that hold them, with the vacuum along +z. The slab is periodic in its plane, so two bonded atoms may be printed a cell apart. The minima and saddles are r²SCAN+rVV10's.", "the path's start": "Si9 0.72 7.69 14.99; Si10 3.13 7.69 14.99; Si11 8.40 7.69 14.99; Si12 10.81 7.69 14.99; Si22 3.73 5.77 13.77; Si23 7.80 5.77 13.77; Si26 3.73 9.61 13.77; Si27 7.80 9.61 13.77; H159 7.86 7.69 16.38; H160 3.68 7.69 16.38", "the saddle": "Si9 0.92 7.69 15.07; Si10 3.42 7.69 14.95; Si11 8.11 7.69 14.95; Si12 10.61 7.69 15.07; Si22 3.77 5.74 13.70; Si23 7.76 5.74 13.70; Si26 3.77 9.63 13.70; Si27 7.76 9.63 13.70; H159 6.22 7.69 15.80; H160 5.30 7.69 15.80", "the path's end": "Si9 0.70 7.69 14.98; Si10 3.09 7.69 14.93; Si11 8.44 7.69 14.93; Si12 10.83 7.69 14.98; Si22 3.74 5.76 13.77; Si23 7.79 5.76 13.77; Si26 3.74 9.62 13.77; Si27 7.79 9.62 13.77; H159 6.14 7.62 17.02; H160 5.39 7.62 17.02"}, "run_times": ["relaxations with the learned potential PET-MAD and D3(BJ) (160 atoms): 43 s on 8 vCPUs (AMD EPYC).", "search for the step's paths with the learned potential PET-MAD and D3(BJ) (160 atoms): 863 s on 16 vCPUs (AMD EPYC).", "r²SCAN+rVV10 relaxation in our DFT code, with the learned potential PET-MAD choosing the steps, 6 runs (158 to 160 atoms): 74 to 290 s each on 16 vCPUs (AMD EPYC, Intel Xeon).", "r²SCAN+rVV10 single point in our DFT code, with a search for lower electronic states, 13 runs (158 to 160 atoms): 134 to 581 s each on 16 vCPUs (AMD EPYC, Intel Xeon).", "r²SCAN+rVV10 search for saddles and their ends in our DFT code, with the learned potential PET-MAD choosing the steps, 2 runs (160 atoms): 418 to 1,263 s each on 16 vCPUs (AMD EPYC).", "r²SCAN+rVV10 relaxation of a molecule in our DFT code, with the learned potential PET-MAD choosing the steps (2 atoms): 22 s on 8 vCPUs (AMD EPYC).", "r²SCAN+rVV10 single point of a molecule in our DFT code, with a search for lower electronic states (2 atoms): 29 s on 8 vCPUs (AMD EPYC).", "rev-vdW-DF2 single point of a molecule in our DFT code, with a search for lower electronic states (2 atoms): 13 s on 8 vCPUs (Intel Xeon).", "RPBE single point of a molecule in our DFT code, with a search for lower electronic states (2 atoms): 6 s on 8 vCPUs (Intel Xeon).", "HSE06-D3(BJ) single point of a molecule in our DFT code, with a search for lower electronic states (2 atoms): 14 s on 8 vCPUs (Intel Xeon).", "rev-vdW-DF2 single point in our DFT code, with a search for lower electronic states (160 atoms): 92 s on 16 vCPUs (AMD EPYC).", "RPBE single point in our DFT code, with a search for lower electronic states (160 atoms): 65 s on 16 vCPUs (AMD EPYC).", "HSE06-D3(BJ) single point in our DFT code, with a search for lower electronic states (160 atoms): 18 s on one H200.", "rev-vdW-DF2 single points on 3 structures in our DFT code, with a search for lower electronic states (160 atoms): 694 s on 16 vCPUs (Intel Xeon).", "RPBE single points on 3 structures in our DFT code, with a search for lower electronic states (160 atoms): 492 s on 16 vCPUs (AMD EPYC).", "HSE06-D3(BJ) single points on 3 structures in our DFT code, with a search for lower electronic states (160 atoms): 65 s on one H200.", "r²SCAN+rVV10 force constants by finite differences in our DFT code, 4 runs (158 to 160 atoms): 848 to 11,767 s each on 16 vCPUs (AMD EPYC, Intel Xeon).", "r²SCAN+rVV10 force constants by finite differences in our DFT code (2 atoms): 35 s on 8 vCPUs (Intel Xeon)."]}